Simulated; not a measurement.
{"formula": "Y6WO12", "space_group": "R-3", "property": "core-level binding energy in X-ray photoemission", "of": {"line": "W 4f7/2"}, "method": {"name": "HSE06 without the valence electrons' spin–orbit coupling, with a core electron taken out of one atom in a supercell of 38 atoms, and the valence electrons relaxed (ΔSCF)", "program": "dft", "known_error": "In our tests without moments, this calculation in HSE06 put 15 measured lines of elements past Ti too low by 0.4 to 2.8 eV, so only differences between one element's crystals should be set against measurements."}, "notes": ["The hole leaves the supercell charged. The DFT code adds 0.61 eV for its periodic images, with the electrons' permittivity of 4.1 to 4.3 that it gives in r²SCAN.", "Counted from the valence band's top, an energy tells as much of that top as of the atom's charge, and a spectrum that is counted from the Fermi level would lie higher.", "The energies are the calculation's own, with no measured line to set their scale. In the supercell, the DFT code's search for a lower state of the electrons was off. Satellites, vibrations and surfaces are left out.", "The remaining notes are on the crystal's structure and ground state.", "In a wide-gap oxide of Ti, V, Nb, Ta, Mo or W, the gap in r²SCAN is typically 0 to 15% below the measured edge of absorption, by our tests."], "structure": {"cell": {"a": 9.762, "c": 9.324}, "sites": [["Y", "18f", 0.0419, 0.2545, 0.6439], ["W", "3a", 0, 0, 0], ["O", "18f", 0.0318, 0.2234, 0.4002], ["O", "18f", 0.0374, 0.1824, 0.8878]], "relaxed_in": "r²SCAN", "starting_structure": "a measured one from the Crystallography Open Database"}, "values": {"binding_energy_from_the_valence_band_top_eV": 32.9, "counted_from": "the valence band's top"}, "ground_state": {"method": "r²SCAN", "program": "dft", "energy_above_hull_meV_per_atom": 0, "magnetic_order": "none"}, "notes_on_the_results": {"notes": ["The same calculation in plain r²SCAN gives 33.84 eV. Part of that difference is the core's own, and alike in all of the element's crystals."]}, "run_times": {"this_property": ["HSE06 single point (19 atoms, 18 k-points): 10 s on 16 vCPUs (AMD EPYC).", "r²SCAN DFPT permittivity and Born charges with their ground state (19 atoms, 54 k-points, 54-point k-mesh for the density and further k-points of its own for the field's response): 11 s on 16 vCPUs (AMD EPYC).", "pydefect, image-charge correction: 2 s on 4 vCPUs (Intel Xeon).", "HSE06 ΔSCF core-level binding energy from a ground state and a spin-polarised core-hole run (38 atoms, 9 k-points): 3.0 min on 16 vCPUs (AMD EPYC).", "r²SCAN single point (19 atoms, 18 k-points): 8 s on 4 vCPUs (AMD EPYC).", "r²SCAN ΔSCF core-level binding energy from a ground state and a spin-polarised core-hole run (38 atoms, 9 k-points): 19 s on 16 vCPUs (AMD EPYC).", "Together these used 59 vCPU-minutes."]}}